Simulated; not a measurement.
{"formula": "Si3C", "space_group": "P-4m2", "property": "band gap", "method": {"name": "HSE06, without phonons or spin–orbit coupling", "program": "dft", "known_error": "In our tests HSE06 closed several narrow gaps, of up to 0.3 eV, and an optical one of 0.75 eV. A zero can also be false where the real crystal has a lower symmetry."}, "structure": {"cell": {"a": 3.429, "c": 5}, "sites": [["Si", "1a", 0, 0, 0], ["Si", "2g", 0, 0.5, 0.297], ["C", "1c", 0.5, 0.5, 0.5]], "relaxed_in": "r²SCAN", "starting_structure": "an ordered model of a disordered alloy, made by putting other elements into a structure from the Materials Project or the Crystallography Open Database and relaxing it with the learned potential PET-OMat"}, "values": {"band_gap_eV": 0.0}, "ground_state": {"method": "r²SCAN", "program": "dft", "energy_above_hull_meV_per_atom": 412, "band_gap_eV": 0.0, "magnetic_order": "none"}, "notes_on_the_results": {"notes": ["The valence and conduction bands overlap, by at least 0.15 eV."]}, "run_times": {"this_property": ["HSE06 single point with band energies (4 atoms, 256 k-points, bands at 6 k-points): 31 s on 16 vCPUs (AMD EPYC)."]}}